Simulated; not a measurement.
{"formula": "Ag3PSe4", "space_group": "P-43n", "property": "infrared spectrum", "method": {"name": "r²SCAN, from the harmonic vibrations at Γ and the Born charges", "program": "dft", "known_error": "In our tests of r²SCAN on 200 measured infrared and Raman lines of 41 crystals, half of the frequencies were within 1.6% and nine in ten within 7%, soft ones worst, but no intensity was compared with a measurement."}, "notes": ["By symmetry, the optical modes are A1 + 3E, seen in Raman spectra alone; 6T2, seen in both Raman and infrared spectra; and 2A2 + 6T1, seen in neither.", "Only a few kinds of bond are examined in naming a mode's motion, so it may also stretch others.", "The lines are at their harmonic, transverse frequencies, and a negative one is imaginary. Stability away from Γ wasn't calculated. Intensities are areas, averaged over directions and for a mole of the formula as it's written. A relative one has the largest as 100, and is null where symmetry forbids the line. Only the main shares of the kinetic energy are given.", "The remaining notes are on the crystal's structure and ground state.", "r²SCAN puts Cu's and Ag's filled d levels too high, so such a compound's gap is typically 0.6 to 1.1 eV too narrow, and can close."], "caution": "Some of these results are doubtful; see the notes after them.", "structure": {"cell": {"a": 7.259}, "sites": [["Ag", "6c", 0.25, 0.5, 0], ["P", "2a", 0, 0, 0], ["Se", "8e", 0.1773, 0.1773, 0.1773]], "relaxed_in": "r²SCAN", "starting_structure": "a calculated one from the Open Quantum Materials Database"}, "values": {"infrared_active_lines": 6, "strongest_line_cm-1": 385, "its_intensity_km_per_mol": 848, "total_intensity_km_per_mol": 1173, "highest_polar_longitudinal_frequency_cm-1": 397, "lines": [{"frequency_cm-1": -19, "symmetry": "E", "relative_intensity": null, "raman_active": true, "kinetic_energy": "Ag 100%"}, {"frequency_cm-1": 20, "symmetry": "A2", "relative_intensity": null, "raman_active": false, "kinetic_energy": "Ag 100%"}, {"frequency_cm-1": 33, "symmetry": "T1", "relative_intensity": null, "raman_active": false, "kinetic_energy": "Ag 69%, Se 29%"}, {"frequency_cm-1": 35, "symmetry": "T2", "relative_intensity": 2, "raman_active": true, "kinetic_energy": "Ag 92%"}, {"frequency_cm-1": 58, "symmetry": "T1", "relative_intensity": null, "raman_active": false, "kinetic_energy": "Ag 70%, Se 29%"}, {"frequency_cm-1": 59, "symmetry": "T2", "relative_intensity": 2, "raman_active": true, "kinetic_energy": "Se 53%, Ag 47%"}, {"frequency_cm-1": 77, "symmetry": "T2", "relative_intensity": 15, "raman_active": true, "kinetic_energy": "Ag 51%, Se 43%", "motion": "stretches Ag–Se"}, {"frequency_cm-1": 113, "symmetry": "T2", "relative_intensity": 11, "raman_active": true, "kinetic_energy": "Ag 50%, Se 48%", "motion": "stretches Ag–Se"}, {"frequency_cm-1": 122, "symmetry": "T1", "relative_intensity": null, "raman_active": false, "kinetic_energy": "Se 83%", "motion": "stretches Ag–Se"}, {"frequency_cm-1": 130, "symmetry": "E", "relative_intensity": null, "raman_active": true, "kinetic_energy": "Se 100%", "motion": "bends PSe₄ groups"}, {"frequency_cm-1": 132, "symmetry": "T1", "relative_intensity": null, "raman_active": false, "kinetic_energy": "Se 61%, Ag 33%", "motion": "stretches Ag–Se"}, {"frequency_cm-1": 140, "symmetry": "E", "relative_intensity": null, "raman_active": true, "kinetic_energy": "Se 100%", "motion": "bends PSe₄ groups"}, {"frequency_cm-1": 161, "symmetry": "T1", "relative_intensity": null, "raman_active": false, "kinetic_energy": "Se 83%, Ag 16%", "motion": "bends PSe₄ groups"}, {"frequency_cm-1": 169, "symmetry": "T2", "relative_intensity": 8, "raman_active": true, "kinetic_energy": "Se 83%", "motion": "bends PSe₄ groups"}, {"frequency_cm-1": 220, "symmetry": "A2", "relative_intensity": null, "raman_active": false, "kinetic_energy": "Se 100%", "motion": "stretches P–Se symmetrically"}, {"frequency_cm-1": 222, "symmetry": "A1", "relative_intensity": null, "raman_active": true, "kinetic_energy": "Se 100%", "motion": "stretches P–Se symmetrically"}, {"frequency_cm-1": 385, "symmetry": "T2", "relative_intensity": 100, "raman_active": true, "kinetic_energy": "P 81%, Se 18%", "motion": "stretches P–Se antisymmetrically"}, {"frequency_cm-1": 412, "symmetry": "T1", "relative_intensity": null, "raman_active": false, "kinetic_energy": "P 83%, Se 16%", "motion": "stretches P–Se antisymmetrically"}]}, "ground_state": {"method": "r²SCAN", "program": "dft", "energy_above_hull_meV_per_atom": 31, "magnetic_order": "none"}, "notes_on_the_results": {"notes": ["The Born charges, as means over directions and each element's atoms, are 1.32 for Ag, 2.48 for P and −1.61 for Se. A line's dipole needn't follow from the mean Born charges, since their principal values run from 0.76 to 1.59 for Ag and from −2.40 to −1.21 for Se. A flat surface's strongest phonon polariton, at which the permittivity is −1, lies at 396 cm⁻¹.", "The lowest vibration at Γ, at 19i cm⁻¹, is too near zero to tell whether the crystal would distort.", "The remaining notes are on the crystal's structure and ground state.", "Another structure of this formula, one from the Materials Project in space group Pmn2_1, lies 28 meV per atom below the crystal."]}, "run_times": {"this_property": ["r²SCAN DFPT Γ-point phonons, permittivity and Born charges with their ground state (16 atoms, 5×5×5 k-mesh, further k-points of its own for the field's response): 4.0 min on 16 vCPUs (AMD EPYC)."]}}